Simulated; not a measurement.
{"formula": "Zn4GaAl5", "space_group": "C2/m", "property": "orbital make-up of the electronic states", "method": {"name": "r²SCAN, with Löwdin's projections of the states", "program": "our DFT code", "known_error": "In our tests on 61 crystals, our DFT code and VASP agreed within 0.05 eV on a centre and 1 point on a share nine times in ten, but another choice of orbitals often changes a share by 10 to 60% of itself, and typically moves a centre by 0.1 eV, or by 0.3 for an early metal's d and 0.7 for a metal's p."}, "notes": ["Our DFT code projects the states on free atoms' orbitals, made orthogonal by Löwdin's method, and our own script averages over energy, so counts and shares are approximate.", "A shell's centre is the mean energy of the middle 80% of its filled states, over all its element's atoms, and its marks are the means around their 10% and 90% points. Its count includes its share of the bonds, so a formally empty shell has one too.", "In our tests against measurement (in arXiv:1505.05245 and arXiv:2007.11150), r²SCAN put the d states of Zn and Cd 1.6 to 3.2 eV too high.", "Energies are from the Fermi level, and states are counted down to −17 eV. A shell may have gaps between its marks, so its centre is a mean and needn't be a level. Weight in a distant band can pull a mark far out, and the centre too.", "Densities of states are of both spins, and are converged to about 5%, except beside narrow peaks and in dips. Those at the Fermi level are averaged over about 0.1 eV, so beside a steep edge they take in its tail."], "caution": "Some of these results are doubtful; see the notes after them.", "structure": {"cell": {"a": 7.134, "b": 4.9, "c": 9.494, "beta": 105.93}, "sites": [["Zn", "4i", 0.198, 0, 0.7949], ["Zn", "4i", 0.4016, 0, 0.6003], ["Ga", "2a", 0, 0, 0], ["Al", "2c", 0, 0, 0.5], ["Al", "4i", 0.2024, 0, 0.302], ["Al", "4i", 0.4034, 0, 0.1023]], "relaxed_in": "r²SCAN", "starting_structure": "a calculated one from the Alexandria database"}, "values": {"filled_shells": {"Zn 3d": {"electrons_per_atom": 9.9, "centre_eV": -7.97, "lower_mark_eV": -8.4, "upper_mark_eV": -7.6}, "Ga 4s": {"electrons_per_atom": 1.2, "centre_eV": -6.03, "lower_mark_eV": -10.4, "upper_mark_eV": -1.0}, "Ga 4p": {"electrons_per_atom": 2.4, "centre_eV": -4.46, "lower_mark_eV": -8.9, "upper_mark_eV": -0.9}, "Al 3p": {"electrons_per_atom": 2.5, "centre_eV": -4.46, "lower_mark_eV": -9.0, "upper_mark_eV": -0.9}}, "states_at_the_fermi_level_per_eV_per_atom": 0.37, "mean_states_per_eV_per_atom_in_ranges_from_the_fermi_level": {"−1.5 to 0 eV": 0.32, "−0.3 to 0 eV": 0.36, "0 to 0.3 eV": 0.37, "0 to 1.5 eV": 0.38}, "shares_at_the_fermi_level_percent": {"Al 3p": 43, "Ga 4p": 8, "Ga 4s": 3, "Zn 3d": 2, "the rest": 44}, "states_at_the_fermi_level_per_eV_per_atom_of_its_element": {"Zn 3d": 0.016, "Ga 4s": 0.1, "Ga 4p": 0.31, "Al 3p": 0.32}}, "ground_state": {"method": "r²SCAN", "program": "our DFT code", "energy_above_hull_meV_per_atom": 129, "magnetic_order": "none"}, "notes_on_the_results": {"notes": ["Within 1.5 eV of the Fermi level the density of states, per eV and atom and averaged over about 0.1 eV, is highest (0.39) at +0.75 eV. Within 1.5 eV of the Fermi level it is lowest (0.26) at the lower end of that range.", "The rest of the states lies in shells that aren't named, such as most elements' outer s, or in no orbital, as between the atoms. At the Fermi level it is so large that the named shells are a poor description. Most metals' empty p shells aren't projected on, so their neighbours' counts and shares take in part of that weight."]}, "run_times": {"this_property": ["Our DFT code, r²SCAN single point with density of states (10 atoms, 324 k-points, 2,312-point k-mesh for the density of states): 48 s on 16 vCPUs (Intel Xeon)."]}}